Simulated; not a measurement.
{"formula": "InP", "space_group": "F-43m", "property": "a dopant's or impurity's charge states, levels and formation energy", "of": {"defect": "C on P's site"}, "series": ["Guests on P's site in InP (F-43m)", "C on P's site in different crystals"], "results": {"r²SCAN+rVV10": {"method": {"name": "r²SCAN+rVV10 supercell at one k-point, searched from several starting structures in PBEsol, corrected for its size, and set against HSE06's band edges, with the energies of the states that are stable or nearly so from a larger supercell of 128 atoms at four k-points", "program": "VASP 6.6.1 for the supercells and the alignment of the band edges, and our DFT code for the host's permittivities, gap in HSE06 and competing phases, with our own scripts for the search, the relaxations and the size correction", "known_error": "As it's run here, 23 levels of single acceptors were 0.20 eV from measured ones on average, or 48% of their mean depth, and mostly too deep. It gave no value for 1 more, which may be the harder ones. The tests of the method as it's run here weren't blind: the calculation, and our rules for which values count, were refined after results on those cases had been seen, though nothing was fitted to them. With earlier builds and no larger supercell, a blind test missed our pass mark on 15 acceptors, whose depths were 0.20 eV from measured ones on average (75% of the mean depth), and mostly too large. Formation energies were checked only for 8 interstitial 3d metals in Si, and were 0.43 eV (16%) from measured ones on average, and mostly too low.", "formation_energies": "They are VASP's, all raised by 0.01 eV, which is our DFT code's difference from it on single points at a charge of −1, each with its own elements. That is because VASP's PAW files here are lighter."}, "values": {"host_band_gap_in_HSE06_eV": 1.42, "stable_charges": [0, -1], "transition_levels": [{"charges": "0/-1", "rests_on": "a hydrogen-like model with r²SCAN's band mass", "above_valence_band_eV": 0.04, "below_conduction_band_eV": 1.37, "kind": "shallow acceptor"}], "formation_energy_with_fermi_level_at_valence_band_top_eV": {"0": 3.07, "-1": 3.12}, "formation_energy_with_fermi_level_in_mid_gap_eV": 2.41, "growth_for_these_energies": {"favours_the_defect": "most", "chemical_potentials_from_elements_at_0_K_eV": {"C": 0.0, "P": -0.71}, "in_equilibrium_with": ["elemental C", "elemental In"]}}, "bader_charges": {"method": "Bader's partition of r²SCAN+rVV10's density in our DFT code, on VASP's structures and spins, in units of e. They are usually much smaller than formal charges.", "by_the_cell's_charge": {"−1": {"guest": -1.37, "atom_that_it_replaces": -0.97, "nearest_neighbours": [{"element": "In", "count": 4, "mean_charge": 1.04, "in_the_perfect_crystal": 0.97}]}}}, "second_code": {"method": "Our DFT code repeated the stable states in r²SCAN+rVV10 as single points on VASP's structures and spins, with its own PAW files and its own energies of the elements. It then searched each for a lower electronic state, with the spin free and the atoms held. The structures, the band edges, any change in a larger supercell and any hydrogen-like estimate are taken from the first calculation, so those aren't checked.", "formation_energy_from_the_elements_in_mid_gap": {"VASP_eV": 3.1, "dft_eV": 3.12, "difference_as_percent": 0.4}, "search_by_charge": {"−1": "It found no state more than 0.05 eV lower."}}}, "HSE06": {"method": {"name": "HSE06 supercell at one k-point, with the atoms relaxed from where r²SCAN+rVV10 left them after a search in PBEsol, and corrected for its size, with r²SCAN+rVV10's changes of energy in a larger supercell of 128 atoms at four k-points", "program": "Our DFT code, after the semilocal runs in VASP 6.6.1, with our own scripts for the search, the relaxations and the size correction", "known_error": "As it's run here, 22 levels of single acceptors were 0.12 eV from measured ones on average, or 29% of their mean depth. It gave no value for 2 more, which may be the harder ones. The tests of the method as it's run here weren't blind: the calculation, and our rules for which values count, were refined after results on those cases had been seen, though nothing was fitted to them."}, "values": {"host_band_gap_eV": 1.41, "stable_charges": [0, -1], "transition_levels": [{"charges": "0/-1", "rests_on": "a hydrogen-like model with r²SCAN's band mass", "above_valence_band_eV": 0.04, "below_conduction_band_eV": 1.37, "kind": "shallow acceptor"}]}}, "DD-RSH-CAM": {"method": {"name": "DD-RSH-CAM supercell at one k-point, with the atoms relaxed from where r²SCAN+rVV10 left them after a search in PBEsol, and corrected for its size, with r²SCAN+rVV10's changes of energy in a larger supercell of 128 atoms at four k-points", "program": "Our DFT code, after the semilocal runs in VASP 6.6.1, with our own scripts for the search, the relaxations and the size correction", "known_error": "As it's run here, 20 levels of single acceptors were 0.53 eV from measured ones on average, or 122% of their mean depth, and mostly too deep. We count that as a miss. It gave no value for 4 more, which may be the harder ones. The tests of the method as it's run here weren't blind: the calculation, and our rules for which values count, were refined after results on those cases had been seen, though nothing was fitted to them."}, "values": {"host_band_gap_eV": 1.45, "stable_charges": [0, -1], "transition_levels": [{"charges": "0/-1", "rests_on": "a hydrogen-like model with r²SCAN's band mass", "above_valence_band_eV": 0.04, "below_conduction_band_eV": 1.41, "kind": "shallow acceptor"}]}}}, "agreement": "The functionals r²SCAN+rVV10, HSE06 and DD-RSH-CAM agree that this defect can turn negative (an acceptor level), and that it is stable at a charge of 0 and −1. A level counts here however deep it is, and needn't dope the crystal. The one level that can be compared is (0/−1): r²SCAN+rVV10, HSE06 and DD-RSH-CAM make it shallow by the same hydrogen-like model, and differ by under 1% of the gap. These results aren't independent: the hybrids start from r²SCAN+rVV10's structures and spins, or from each other's, and try no other charge, and r²SCAN+rVV10 takes HSE06's band edges.", "formation_energy_from_the_elements_in_mid_gap": {"about": "The guest comes from its element at 0 K, and any atom that it replaces returns to its own, so no compound limits their chemical potentials. The Fermi level is in the middle of HSE06's gap, and each method has its own lowest charge there. The elements have r²SCAN's structures and magnetic orders in each method, but for weak moments and moves worth under 0.05 eV, and any change that r²SCAN found in a larger supercell is added in each. Unless it's noted otherwise, the r²SCAN and rev-vdW-DF2 values are VASP's, shifted by our DFT code's difference from it on single points in r²SCAN. The HSE06 value comes from the same code and supercells as its levels, with no dispersion forces. The rev-vdW-DF2 value comes from single points in VASP on r²SCAN's structures and spins, at each charge within 0.5 eV of the lowest in r²SCAN. HSE06's and rev-vdW-DF2's formation energies haven't been checked against measurements.", "r²SCAN+rVV10": {"program": "VASP, shifted towards our DFT code", "charge": -1, "energy_eV": 3.12}, "HSE06": {"program": "our DFT code", "charge": -1, "energy_eV": 3.31, "by_charge_with_fermi_level_at_valence_band_top_eV": {"−1": 4.02}}, "rev-vdW-DF2": {"program": "VASP, shifted towards our DFT code", "charge": -1, "energy_eV": 2.75}, "agreement": {"on_the_sign": "they agree", "spread_eV": 0.56, "spread_as_percent_of_the_mean_size": 18}}, "explaining_quantities": {"about": "These are for the first supercell, and the charges that came out stable, except those whose energy is only an estimate. Each functional relaxes from the last one's structure, and stops once it's predicted to gain under 8 meV more (16 in r²SCAN, after its first step), so distances may be a few hundredths of an Å off its own minimum, or still the last one's. One k-point can split bonds that should be equal, by as much as 6% for a soft centre in a narrow gap, and so a splitting of that size doesn't show a real distortion. A guest's move off its site may be false too. Orbitals are Kohn–Sham ones at the supercell's one k-point, which misses the band edges, and count from that functional's own valence-band top with no correction for the cell's charge, so they aren't transition levels. The nearest atoms needn't all be bonded.", "host_band_edges_on_r²SCAN+rVV10's_structure_with_the_mean_potentials_aligned": {"r²SCAN+rVV10": {"valence_band_top_eV": 0.0, "conduction_band_bottom_eV": 1.07}, "HSE06": {"valence_band_top_eV": -0.24, "conduction_band_bottom_eV": 1.18}}, "host_static_permittivity_in_r²SCAN_principal_values": [12.5, 12.5, 12.5], "r²SCAN+rVV10": {"moments_and_shares": "within VASP's atomic spheres", "nearest_atoms_of_the_replaced_atom_Å": {"In": [2.55, 2.55, 2.55, 2.55]}, "by_charge": {"-1": {"no_atom_moved_in_this_functional": true, "nearest_atoms_Å": {"In": [2.23, 2.23, 2.24, 2.23]}, "guest_off_its_site_Å": 0.01, "largest_move_of_a_host_atom_Å": 0.32, "the_cell's_moment_μB": 0, "highest_filled_orbital": {"eV": -0.02, "percent_on_the_guest": 4}, "lowest_empty_orbital": {"eV": 2.02, "percent_on_the_guest": 8}}}}, "HSE06": {"moments_and_shares": "Hirshfeld's and Voronoi's, in our DFT code", "nearest_atoms_of_the_replaced_atom_Å": {"In": [2.55, 2.55, 2.55, 2.55]}, "by_charge": {"-1": {"nearest_atoms_Å": {"In": [2.23, 2.23, 2.23, 2.23]}, "guest_off_its_site_Å": 0.0, "largest_move_of_a_host_atom_Å": 0.32, "the_cell's_moment_μB": 0, "highest_filled_orbital": {"eV": -0.07, "percent_on_the_guest": 4}, "lowest_empty_orbital": {"eV": 2.49, "percent_on_the_guest": 7}}}}, "DD-RSH-CAM": {"moments_and_shares": "Hirshfeld's and Voronoi's, in our DFT code", "nearest_atoms_of_the_replaced_atom_Å": {"In": [2.55, 2.55, 2.55, 2.55]}, "by_charge": {"-1": {"no_atom_moved_in_this_functional": true, "nearest_atoms_Å": {"In": [2.23, 2.23, 2.24, 2.23]}, "guest_off_its_site_Å": 0.01, "largest_move_of_a_host_atom_Å": 0.32, "the_cell's_moment_μB": 0, "highest_filled_orbital": {"eV": -0.07, "percent_on_the_guest": 4}, "lowest_empty_orbital": {"eV": 2.56, "percent_on_the_guest": 7}}}}}, "structure": {"host": {"relaxed_in": "r²SCAN+rVV10", "relaxed_by": "our DFT code", "cell": {"a": 5.886}, "sites": [["In", "4a", 0, 0, 0], ["P", "4c", 0.25, 0.25, 0.25]], "starting_structure": "a measured one from the Crystallography Open Database"}, "defect_in_r²SCAN+rVV10": {"supercell_vectors_Å": [[-8.829, 0.0, 8.829], [0.0, 8.829, 8.829], [-8.829, 8.829, 0.0]], "the_16_nearest_atoms_from_the_guest_by_charge_Å": {"-1": [["In", -1.29, -1.3, -1.28], ["In", -1.29, 1.28, 1.3], ["In", 1.29, -1.3, 1.29], ["In", 1.3, 1.28, -1.29], ["P", 0.04, 2.89, -2.9], ["P", -2.9, -0.05, -2.89], ["P", -2.9, 2.89, 0.04], ["P", 2.9, -0.04, 2.9], ["P", 2.91, 2.9, -0.03], ["P", -0.04, 2.9, 2.91], ["P", -2.9, 0.02, 2.91], ["P", -0.02, -2.91, -2.9], ["P", 2.91, 0.02, -2.9], ["P", -2.9, -2.91, -0.02], ["P", 2.91, -2.91, 0.03], ["P", 0.03, -2.91, 2.91]]}}}, "notes": {"on all the methods": ["Charges from +1 to −1 were calculated, in a supercell of 54 atoms whose images lie 12.5 Å apart. There, at one mean-value k-point, away from Γ, VASP relaxed 15 defect structures with PBEsol, and then, with r²SCAN+rVV10, the best at each charge that the defect held. A relaxation stops, often at its first step in the second functional, once it is predicted to gain under 4 meV more in the first or 8 meV in the second (16 after its first step), and that gain is counted. One that runs out of steps may have up to 50 meV left. The size correction (after Kumagai and Oba) uses a static permittivity of 12.5. Of the structures in PBEsol, 4 began from random distortions, at a charge of −1. Where PBEsol left other forms near the best there, the lowest few were relaxed in r²SCAN+rVV10 too. Last, one in PBEsol began from the best structure of a nearby charge. That stage found no clearly lower state that is counted.", "At a charge of −1, it has 4 In at 2.23 Å, where P had 4 In at 2.55 Å.", "Only the nearest neighbours are listed, so longer bonds may be left out.", "Every value leaves out spin–orbit coupling, which in r²SCAN+rVV10 narrows the host's gap by 0.03 eV (3%).", "The host was relaxed with its symmetry kept. On a coarser k-mesh that both codes took, VASP's gap with the supercell's PAW files differs from our DFT code's in HSE06 by −0.004 eV (−0.2%), and in DD-RSH-CAM by −0.016 eV (−1.1%).", "DD-RSH-CAM's share of exact exchange comes from the electronic permittivity in r²SCAN, and wasn't made self-consistent. Fitted to the screening in the random-phase approximation on r²SCAN's bands, its inverse range is 1.20 Å⁻¹.", "The search can still miss a lower structure. In 91 settled defects of a random sample, twelve further random starting structures at each charge that they held lowered the least energy at some Fermi level by over 0.1 eV in 11, in r²SCAN's first supercell. The median of those falls was 0.4 eV (17% of the gap), and the largest 1.9 eV. Counting unstable charges too, 27 of 424 states fell by over 0.1 eV. This record's values include no such further random structures.", "To scale any error here, 0.1 eV is 7.1% of this crystal's gap in HSE06. The tests and other runs of ours that the methods' notes cite mostly used earlier builds of the programs."], "on r²SCAN+rVV10": ["Aligned by the mean electrostatic potential, HSE06's valence-band top lies 0.24 eV below r²SCAN+rVV10's, and its conduction-band bottom 0.11 eV above r²SCAN+rVV10's, whose gap is 1.07 eV with the supercell's settings. Unless it is said below, a deep level stays put while those edges move, so its depth changes by that edge's shift.", "With r²SCAN+rVV10, VASP also relaxed the states that are stable or nearly so in a larger supercell, of 128 atoms whose images lie 16.6 Å apart, and corrected them likewise. That changed their energies by −0.06 eV at −1. In that cell they and the perfect crystal were last relaxed with four k-points in place of one, which by itself changed their energies by up to 0.01 eV. The results include those changes, while the structures are the first cell's. Any other charge takes the change of the nearest one that was repeated. Counting from the valence-band top, the first cell alone gave (0/−1) shallow, about 0.045 eV from the valence-band top by a hydrogen-like model.", "The level (0/−1) is shallow: no deeper state of its hole was found by a search that began in PBEsol, and a hydrogen-like model with a calculated band mass of 0.52 free-electron masses binds it by roughly 0.045 eV.", "With the Fermi level at the valence-band top, the formation energy is 4.15 eV at a charge of +1. By these runs that charge is never stable, and in a larger cell the defect may not keep it.", "The chemical potentials rest on energies at 0 K in r²SCAN+rVV10, by our DFT code, of the elements, the host and any competing phases, each relaxed within its symmetry and searched for lower magnetic states in small cells. Those phases were picked from lists of known and predicted crystals by earlier calculations and learned potentials' estimates, so one may have been missed. Unmeasured cells that seem to be only the host with a little of the guest weren't counted."], "on HSE06": ["Our DFT code then relaxed the perfect cell and four of the defect's structures in HSE06, on the same lattice but without dispersion forces. The perfect cell's atoms hardly moved. The valence-band top is the perfect cell's highest level, moved by HSE06's step from its k-point to the true top, and the gap of 1.4 eV is HSE06's by our DFT code.", "At each structure's end our DFT code searched for a lower electronic state, with the net spin free. The atoms were held in that search, so it can miss a state that is lower only once they have moved. For the states that count it found none more than 0.03 eV lower.", "With r²SCAN+rVV10, VASP also relaxed the states that are stable or nearly so in a larger supercell, of 128 atoms whose images lie 16.6 Å apart, and corrected them likewise. That changed their energies by −0.06 eV at −1. In that cell they and the perfect crystal were last relaxed with four k-points in place of one, which by itself changed their energies by up to 0.01 eV. HSE06 wasn't run in that cell, and its energies at those charges are given the same changes. Any other charge takes the change of the nearest one that was repeated.", "As the Fermi level rises through the gap, the defect's charge goes from 0 to −1. (0/−1) is shallow: no deeper state of its hole was found, and a hydrogen-like model with a calculated band mass of 0.52 free-electron masses binds it by roughly 0.045 eV. No positive state was found to be stable in the gap.", "Counting from the valence-band top, the study from r²SCAN+rVV10's energies, in the same gap, has (0/−1) shallow, about 0.045 eV from the valence-band top by a hydrogen-like model.", "The defect's own relaxation in HSE06 gained 0.02 eV at +1, 0.03 eV at 0 and 0.01 eV at −1.", "These further numbers aren't settled. Another state at a charge of 0 isn't counted, since some of the charge is in a band. If it is counted, then by HSE06's own states, at +1, 0 and −1, (0/−1) lies 0.14 eV above the valence-band top. The energy of so spread a hole depends on the cell. At its one k-point, the perfect crystal's highest filled level lies 0.14 eV below the valence-band top, and the hole gains up to 0.10 eV by exchange with itself.", "A shallow level's depth isn't the hybrid's own, since the model takes the mass and permittivity that the study in r²SCAN used."], "on DD-RSH-CAM": ["Our DFT code then relaxed the perfect cell and four of the defect's structures in DD-RSH-CAM, on the same lattice but without dispersion forces. The perfect cell's atoms hardly moved. The valence-band top is the perfect cell's highest level, moved by DD-RSH-CAM's step from its k-point to the true top, and the gap of 1.5 eV is DD-RSH-CAM's by our DFT code. DD-RSH-CAM's share of exact exchange falls from 100% at short range to 10% at long range, which is the inverse of the crystal's electronic permittivity, and is half way between at 0.4 Å.", "At each structure's end our DFT code searched for a lower electronic state, with the net spin free. The atoms were held in that search, so it can miss a state that is lower only once they have moved. For the states that count it found none more than 0.03 eV lower.", "With r²SCAN+rVV10, VASP also relaxed the states that are stable or nearly so in a larger supercell, of 128 atoms whose images lie 16.6 Å apart, and corrected them likewise. That changed their energies by −0.06 eV at −1. In that cell they and the perfect crystal were last relaxed with four k-points in place of one, which by itself changed their energies by up to 0.01 eV. DD-RSH-CAM wasn't run in that cell, and its energies at those charges are given the same changes. Any other charge takes the change of the nearest one that was repeated.", "As the Fermi level rises through the gap, the defect's charge goes from 0 to −1. (0/−1) is shallow: no deeper state of its hole was found, and a hydrogen-like model with a calculated band mass of 0.52 free-electron masses binds it by roughly 0.045 eV. No positive state was found to be stable in the gap (though the crossing (+1/−1) lies only 0.44 eV inside the valence band).", "Counting from the valence-band top, the study from r²SCAN+rVV10's energies, in HSE06's gap of 1.4 eV, has (0/−1) shallow, about 0.045 eV from the valence-band top by a hydrogen-like model.", "The defect's own relaxation in DD-RSH-CAM gained 0.01 eV at +1, 0.02 eV at 0 and 0.00 eV at −1.", "These further numbers aren't settled. Another state at a charge of 0 isn't counted, since some of the charge is in a band. If it is counted, then by DD-RSH-CAM's own states, at +1, 0 and −1, (0/−1) lies 0.23 eV above the valence-band top. The energy of so spread a hole depends on the cell. At its one k-point, the perfect crystal's highest filled level lies 0.14 eV below the valence-band top, and the hole gains up to 0.17 eV by exchange with itself.", "A shallow level's depth isn't the hybrid's own, since the model takes the mass and permittivity that the study in r²SCAN used."]}, "run_times": ["HSE06 single point, with a search for lower states, in our DFT code (54 atoms): 19 s on one H200.", "HSE06 relaxation, with a search for lower states, in our DFT code, 5 runs (54 atoms): 13 to 19 s each on one H200.", "HSE06 band edges of the host in our DFT code (2 atoms): 5 s on 16 vCPUs (AMD EPYC).", "DD-RSH-CAM single point, with a search for lower states, in our DFT code (54 atoms): 18 s on one H200.", "DD-RSH-CAM relaxation, with a search for lower states, in our DFT code, 5 runs (54 atoms): 14 to 35 s each on one H200.", "DD-RSH-CAM band edges of the host in our DFT code (2 atoms): 7 s on 16 vCPUs (AMD EPYC).", "HSE06 single point of a reference in our DFT code, 2 runs (4 atoms): 16 s each on 8 vCPUs (AMD EPYC).", "r²SCAN+rVV10 single point, with a search for lower states, in our DFT code, 2 runs (54 atoms): 35 to 36 s each on 8 vCPUs (AMD EPYC).", "r²SCAN+rVV10 single point of a reference in our DFT code, 2 runs (4 atoms): 4 to 6 s each on 8 vCPUs (AMD EPYC, Intel Xeon)."]}